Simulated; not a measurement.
{"formula": "MnSnF6", "space_group": "R-3", "property": "lattice thermal conductivity", "of": {"temperature_K": 300}, "method": {"name": "the phonons' Boltzmann equation with three-phonon, four-phonon and isotope scattering but none by spins, and wave-like tunnelling between branches, on forces from r²SCAN+U", "program": "The DFT code, phono3py 4.13 and FourPhonon 1.3, with our own scripts for the force constants", "known_error": "In our test of r²SCAN near 300 K on 44 crystals that are bonded in three dimensions, it lay typically 13% above single crystals' measured values and 50% above polycrystals', and one in ten was off by a factor of 2. None of those was a metal or a magnet, or held hydrogen."}, "notes": ["The crystal is taken as perfectly ordered, and any mixing of its elements on one kind of site, as in a solid solution, would usually lower the conductivity, and greatly if their masses differ widely.", "The conductivity is a mean over directions, for the perfect lattice as it is at 0 K, whether or not that survives to this temperature.", "The force constants were fitted to the forces in 84 randomly displaced supercells, with Born charges found by perturbation theory with PBEsol+U, on the crystal as relaxed in that, with a U of 3.9 eV on Mn.", "The strongest bonds set the cubic forces' share, which says little of a loosely held atom.", "The carriers' medians are weighted by the heat that each mode carries, and that of the free path needn't be the product of the other two. These medians follow whichever modes still carry the heat, so more scattering can raise them.", "Branches are counted from the lowest at each wavevector.", "The phonons' mesh has 1,089 wavevectors, and a listed mode's share of the heat is that of all its equivalent wavevectors together. The modes nearest Γ also stand for the longer waves that the mesh misses, so their shares, and those of the lowest frequencies, depend on the mesh. The four-phonon rates are sampled at random, so the lifetime and share of a mode that is scattered mostly that way can be far off.", "Tunnelling between branches is in the conductivity, and is left out of the shares of the heat and of the medians.", "The grains' walls are taken to scatter every phonon. The values by axis within one grain have the bulk crystal's tunnelling.", "The heat capacity and the diffusivity too are the vibrations' alone.", "Wavevectors q are in the reciprocal axes of the conventional cell.", "The values leave out spin–orbit coupling.", "The remaining notes are on the crystal's structure and ground state.", "In our tests on five chlorides and bromides, the gap in r²SCAN with a U was up to 1.5 eV too narrow. We have tested no fluoride, whose gap may be several eV too narrow.", "r²SCAN+U can choose the wrong magnetic order, or give one to a crystal that really has none."], "values": {"conductivity_W_per_m_K": 3.6, "conductivity_by_axis_W_per_m_K": {"a": 3.2, "b": 3.2, "c": 4.5}, "isotopically_pure_conductivity_W_per_m_K": 3.6, "conductivity_in_100_nm_grains_W_per_m_K": 3.0, "conductivity_by_axis_within_one_100_nm_grain_W_per_m_K": {"a": 2.8, "b": 2.8, "c": 3.6}, "frequency_below_which_heat_is_carried_in_100_nm_grains_cm-1": {"50%": 58, "90%": 175}, "percent_of_heat_by_the_lowest_three_branches_in_100_nm_grains": 80, "lattice_thermal_diffusivity_mm2_per_s": 1.5, "isochoric_heat_capacity_MJ_per_m3_K": 2.42, "heat_carriers": {"median_free_path_nm": 11, "median_speed_km_per_s": 2.5, "median_lifetime_ps": 4.6, "percent_of_heat_capacity_that_carries_half_the_heat": 2.8}, "frequency_below_which_heat_is_carried_cm-1": {"50%": 52, "90%": 156}, "percent_of_heat_by_frequency_cm-1": {"0 to 25": 18, "25 to 50": 29, "50 to 75": 29, "75 to 100": 8, "100 to 125": 3, "125 to 150": 3, "150 to 175": 2, "175 to 200": 1, "200 to 225": 1, "225 to 250": 1, "over 250": 4}, "percent_of_heat_by_branch": {"1": 36, "2": 31, "3": 17, "4": 1, "5": 1, "6": 3, "7 to 24": 12}, "modes_that_carry_the_most_heat": [{"branch": 1, "at": "q = (1/11, 0, 0)", "equivalent_wavevectors": 6, "frequency_cm-1": 13, "speed_km_per_s": 3.0, "lifetime_ps": 40, "percent_of_heat": 3.5}, {"branch": 2, "at": "q = (1/11, 0, 0)", "equivalent_wavevectors": 6, "frequency_cm-1": 16, "speed_km_per_s": 3.2, "lifetime_ps": 30, "percent_of_heat": 3.1}, {"branch": 2, "at": "q = (0, 1/11, 1/3)", "equivalent_wavevectors": 6, "frequency_cm-1": 21, "speed_km_per_s": 3.1, "lifetime_ps": 27, "percent_of_heat": 2.6}, {"branch": 3, "at": "q = (1/11, 0, 0)", "equivalent_wavevectors": 6, "frequency_cm-1": 24, "speed_km_per_s": 4.2, "lifetime_ps": 12, "percent_of_heat": 2.1}, {"branch": 1, "at": "q = (0, 1/11, 1/3)", "equivalent_wavevectors": 6, "frequency_cm-1": 18, "speed_km_per_s": 2.2, "lifetime_ps": 30, "percent_of_heat": 1.5}, {"branch": 3, "at": "q = (0, 0, 1/3)", "equivalent_wavevectors": 2, "frequency_cm-1": 30, "speed_km_per_s": 3.7, "lifetime_ps": 22, "percent_of_heat": 1.4}, {"branch": 2, "at": "q = (1/11, 1/11, 1/3)", "equivalent_wavevectors": 6, "frequency_cm-1": 28, "speed_km_per_s": 3.3, "lifetime_ps": 13, "percent_of_heat": 1.1}, {"branch": 3, "at": "q = (1/11, 0, 1/3)", "equivalent_wavevectors": 6, "frequency_cm-1": 38, "speed_km_per_s": 3.7, "lifetime_ps": 7.1, "percent_of_heat": 1.0}], "heat_capacity_weighted_anharmonic_linewidth_percent_of_frequency": 4.0, "cubic_forces_at_classical_thermal_displacements_percent_of_harmonic": 20, "four_phonon_percent_of_heat_carrying_phonons_scattering": 19, "tunnelling_percent_of_conductivity": 10}, "structure": {"cell": {"a": 5.291, "c": 14.319}, "sites": [["Mn", "3a", 0, 0, 0], ["Sn", "3b", 0, 0, 0.5], ["F", "18f", 0.0121, 0.3842, 0.2468]], "relaxed_in": "r²SCAN+U (U = 1.7 eV on Mn)", "starting_structure": "a calculated one from the Materials Project"}, "ground_state": {"method": "r²SCAN+U", "program": "dft", "energy_above_hull_meV_per_atom": 0, "magnetic_order": "antiferromagnetic"}, "notes_on_the_results": {"notes": ["The forces are those of the antiferromagnetic state that was calculated, at 0 K. Its spins then have less symmetry than the crystal, so the fit averages the force constants over their domains, and misses the harmonic forces by 0.3%. Heat that the spins carry is left out, and so is their scattering of phonons. That scattering would lower the lattice's part, above all where the spins are disordered. In our test at 300 K, MnF₂, MnO and MnTe, and NiO and Fe₂O₃ with a U, came out at 0.7 to 1.4 times their measured conductivities, but Cr₂O₃ at 3.4 times.", "The conductivity would be 23% higher without four-phonon scattering, and 1% lower in the relaxation-time approximation.", "Our own correction for the longest sound waves, which phono3py's mesh samples poorly, gives 7% of the conductivity.", "Tunnelling isn't calculated again for the mean values without four-phonon scattering, with one isotope of each element and in grains, but is held at 0.37 W/(m K).", "By the fitted force constants, the lowest optical mode at Γ is 103 cm⁻¹, with 100% of its kinetic energy on F; and the lowest mode of the waves that double the cell, at q = (0, 1/2, 1), is 45 cm⁻¹, with 47% of its kinetic energy on Sn, 33% on F and 21% on Mn.", "A separate calculation of its harmonic spectrum, by frozen waves, found no imaginary mode at its own wavevectors."]}, "run_times": {"this_property": ["Drawing of randomly displaced supercells: 2 s on 4 vCPUs (Intel Xeon).", "r²SCAN+U single point, 88 runs (spin-polarised): from 11 s (64 atoms, 4 k-points) to 39 s (80 atoms, 2×2×2 k-mesh) on 16 vCPUs (AMD EPYC), summing to 28 min.", "PBEsol+U single point (16 atoms, 48 k-points, spin-polarised): 9 s on 4 vCPUs (AMD EPYC).", "PBEsol+U single point (16 atoms, 168 k-points, spin-polarised): 14 s on 16 vCPUs (AMD EPYC).", "PBEsol+U relaxation (16 atoms, 48 k-points, spin-polarised, 8 steps): 15 s on 16 vCPUs (AMD EPYC).", "PBEsol+U single point with band energies, 2 runs (16 atoms, 168 k-points, spin-polarised): 15 s (bands at 37 k-points) and 17 s (bands at 151 k-points) on 16 vCPUs (AMD EPYC).", "PBEsol+U DFPT permittivity and Born charges with their ground state (16 atoms, 64 k-points, 64-point k-mesh for the field's response in a reduced basis, spin-polarised): 2.7 min on 16 vCPUs (AMD EPYC).", "phono3py and FourPhonon, phonon Boltzmann transport with three-phonon scattering and randomly sampled four-phonon processes, after a fit of force constants to given forces (8 atoms, 1,089 three-phonon q-points): 3.3 min on 16 vCPUs (AMD EPYC).", "Together these used 9.5 vCPU-hours."]}}